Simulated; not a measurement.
{"formula": "Ba3Ga4Si2", "space_group": "C2/m", "property": "relaxed structure and formation energy", "method": {"name": "r²SCAN", "program": "dft", "known_error": "On alloys and other crystals with few anions or none in our tests, it missed measured formation enthalpies by 0.05 eV per atom and volumes by 1.5% on average. Its competing phases and elements may have used any of our builds. Put on one zero, their energies agreed within 0.13 meV per atom in nine of ten, but about one magnetic run in fifty ended in another state."}, "notes": ["A learned potential took the relaxation's first steps, and DFT finished it. No distortion of lower symmetry was looked for, except any that an order of spins or orbitals brings, so the crystal may be unstable against one.", "The hull is built from a list of measured and predicted phases of these elements, in the same method. Most of those were relaxed by a learned potential and then loosely by DFT, which in a few left the potential's cell as it was.", "The states at the Fermi level are averaged over about 0.1 eV.", "A label such as Ba1 counts that element's sites, in the structure's order.", "The formation energy is relative to bcc Ba, α-Ga and diamond Si.", "Our list of phases has no other structure of this formula, so none was compared."], "structure": {"cell": {"a": 12.694, "b": 4.308, "c": 9.047, "beta": 91.33}, "sites": [["Ba", "2a", 0, 0, 0], ["Ba", "4i", 0.3305, 0, 0.3343], ["Ga", "4i", 0.0534, 0, 0.3869], ["Ga", "4i", 0.2748, 0, 0.9434], ["Si", "4i", 0.388, 0, 0.7232]], "relaxed_in": "r²SCAN", "before_relaxation": {"source": "a calculated one from the Alexandria database", "space_group": "C2/m", "cell": {"a": 12.721, "b": 4.351, "c": 9.097, "beta": 91.9}, "sites": [["Ba", "2a", 0, 0, 0], ["Ba", "4i", 0.3303, 0, 0.3345], ["Ga", "4i", 0.0547, 0, 0.3877], ["Ga", "4i", 0.2751, 0, 0.9426], ["Si", "4i", 0.3885, 0, 0.7233]]}}, "values": {"formation_energy_eV_per_atom": -0.576, "energy_above_hull_meV_per_atom": 1, "cohesive_energy_eV_per_atom": 3.55, "band_gap_eV": 0.0, "states_at_fermi_level_per_eV_per_atom": 0.43, "unenhanced_sommerfeld_coefficient_mJ_per_K2_per_mol_of_atoms": 1.03, "density_g_per_cm3": 5.02, "volume_Å3_per_atom": 27.48, "magnetic_order": "none", "dimensions_of_bonding": 3, "is_polar": false, "nearest_neighbours_Å": {"Ga–Ga": 2.47, "Ga–Si": 2.48, "Ba–Ga": 3.54, "Ba–Si": 3.54}, "neighbours": {"Ba1": "8 Ga (2 at 3.54, 2 at 3.55 and 4 at 3.61 Å), 4 Si at 3.57 Å and 6 Ba (2 at 4.31 and 4 at 4.33 Å)", "Ba2": "4 Si (2 at 3.54, 1 at 3.58 and 1 at 3.62 Å), 8 Ga at 3.55 to 3.61 Å and 6 Ba (2 at 4.25, 2 at 4.31 and 2 at 4.33 Å)", "Ga1": "1 Ga at 2.48 Å, 2 Si at 2.49 Å and 6 Ba at 3.55 to 3.61 Å", "Ga2": "2 Ga at 2.47 Å, 1 Si at 2.48 Å and 6 Ba at 3.54 to 3.61 Å", "Si": "3 Ga (1 at 2.48 and 2 at 2.49 Å) and 6 Ba at 3.54 to 3.62 Å"}, "lowest_mixture_of_other_formulas": [{"formula": "Ba4Ga5Si3", "space_group": "Fmm2", "share_of_atoms": 0.667, "formation_energy_eV_per_atom": -0.572, "structure_is_from": "our own calculations"}, {"formula": "Ba2Ga3Si", "space_group": "Fmmm", "share_of_atoms": 0.333, "formation_energy_eV_per_atom": -0.585, "structure_is_from": "OQMD"}], "energy_above_that_mixture_meV_per_atom": 1}, "notes_on_the_results": {"notes": ["The relaxed crystal is itself among the listed phases, one from Alexandria.", "No lower state came from starting with parallel or opposed spins."]}, "run_times": {"relaxation_and_ground_state": ["The learned potential PET-MAD, first guess at the structure, which DFT may not use (9 atoms): 13 s on 4 vCPUs (AMD EPYC).", "r²SCAN single point, 8 runs (9 atoms): from 10 s (144 k-points, light settings) to 27 s (128 k-points, spin-polarised, light settings) on 4 vCPUs (AMD EPYC), summing to 2.4 min.", "r²SCAN single point, 4 runs: from 9 s (9 atoms, 384 k-points) to 19 s (18 atoms, 72 k-points, spin-polarised, light settings) on 16 vCPUs (AMD EPYC), summing to 51 s.", "r²SCAN relaxation (9 atoms, 144 k-points, 6 steps): 11 s on 16 vCPUs (AMD EPYC).", "r²SCAN single point with band energies (9 atoms, 162 k-points, bands at 252 k-points): 12 s on 16 vCPUs (AMD EPYC).", "Together these used 30 vCPU-minutes."]}}